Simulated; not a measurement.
{"property": "binding of a point defect to a dislocation", "host": "BAs", "host_structure": "zinc-blende", "dislocation": "90° Shockley partial", "burgers_vector": "1/6⟨112⟩, 1.95 Å long", "line": "⟨110⟩", "glide_plane": "{111}", "core": "As core", "form": "glide set, with the double-period reconstruction", "defect": "N in place of As", "series": ["Substitutes for As, and its vacancy, at the 90° Shockley partial (As core; double period) in BAs, by defect", "N in place of As at the dislocations of BAs, by dislocation"], "definition": "The defect's energy in the perfect crystal less that at its best place found at the core, each over the same cell without it, so that a positive value means attraction. The defect is defined by the atoms added and removed, and may take any shape. The main value has the Fermi level 15% of the way up each method's own gap, which is about as near to the middle as the clean cores stay neutral in both r²SCAN and HSE06, and on each side the charge that HSE06 makes stable there, among those found. The cores' own bands keep their filling.", "cell": "A periodic cell of 576 atoms, 13.5 Å long along the line, has two straight dislocations of opposite sign, joined by a ribbon of intrinsic stacking fault. Each lies 17 Å from the nearest other, and the cell was strained to cancel its mean stress, except along the line. The two cores are chemically unlike, and can carry opposite charges, which shifts each one's electrostatic potential. One dislocation takes the defect.", "method": "Plane-wave PAW DFT in our DFT code, at 0 K, with no vibrations or spin–orbit coupling. Every run has a cutoff of 330 eV (the middle of its fade, and below the program's default for many elements), with our DFT code's larger frozen core for As, and Gaussian smearing of 0.01 eV. r²SCAN relaxed the structures, at its own lattice. The values in HSE06 and a dielectric-dependent r²SCAN hybrid (10.7% exact exchange, which is 1/ε∞ in r²SCAN) are single points on those. Each supercell's energy follows our DFT code's search for lower electronic states, magnetic ones included. The reference is a perfect supercell of 576 atoms with the same length along the line. Forces are under 0.02 eV/Å, at the k-point (¼, ¼, ¼). Charged cells have Kumagai and Oba's correction, with r²SCAN's static permittivity (a mean of 9.4), and the two cells are aligned by the potential at the atoms farthest from the cores. A charge counts only where our own test finds its carriers bound to the defect, and not spread through the cell or along a core. A carrier that only a hybrid's own relaxation would trap is missed.", "search": "At the core the learned potential PET-MAD made 64 relaxations, from unlike sites and from random leaps. At each charge of the main search another learned potential relaxed 44 starts. DFT relaxed 24 structures: the lowest of those and some sites picked for their strain or bonding, and at other charges its own lowest and some with a bond opened. The perfect crystal was searched likewise, with 7 in DFT.", "known_errors": "This kind of calculation missed its small check against measurements. In Si, r²SCAN binds neutral O 44% and neutral B 90% more strongly than measured, and neutral Au 53% more weakly, though measurements average over sites. A weaker check of sites, mostly against images of nitride alloys, passed with 9 of 10: in eight cases in GaN, AlN and diamond (four from one experiment) r²SCAN puts the solute on the observed side of the core, as its size alone would, and in GaN it picks the dislocation that gathers more Al, but not the one that gathers more Mg. Binding energies in other hosts, and the charge levels, are unchecked. In 15 repeats, a cell with 1.8 times the atoms changed r²SCAN's binding by 0.025 eV (3%) on average, and by up to 0.08 eV (20%) for a charged dopant in GaAs. In 5, a longer line changed it by 0.016 eV (1%) on average. In 29 random cases, two searches from different seeds, one twice as wide and neither with exchanges of atoms, gave main values within 0.05 eV in 25. For a vacancy and an interstitial in SiC they differed by 0.6 and 0.7 eV (19 and 66%). In 6 cases the energy at some charge differed by over 0.1 eV, so the other charges and the levels are less sure. On 67 bindings in 14 semiconductors, r²SCAN in VASP differed by 0.024 eV (2%) on average, and at most by 0.18 eV (43%), for Cu in InP. That leaves out five in which VASP ended in another spin state, and those in which it gave no value. In 58 tests of r²SCAN, PBEsol and RPBE on small cells, these settings gave forces within 0.5% of those at 600 eV with the default cores.", "doubts": ["A charged defect's binding here includes the electrostatic potential of a charged line, which depends on the distance to the other core, and in a real crystal on its screening."], "charge": {"at_the_core": -2, "in_the_perfect_crystal": 0}, "binding_energy_eV": {"r²SCAN": 1.99, "HSE06": 1.48, "dielectric-dependent r²SCAN hybrid": 1.64}, "agreement": "All find attraction. They span 0.51 eV, or 30% of their mean size.", "by_charge": {"+2": {"r²SCAN at the core": "leaves holes in a band", "r²SCAN in the perfect crystal": "leaves holes in a band"}, "0": {"r²SCAN at the core": "4 B at 1.64–1.72 Å, 0.0 μB, and metastable, as freeing carriers to a band gains 0.42 eV", "r²SCAN in the perfect crystal": "4 B at 1.72 Å, 0.0 μB"}, "−1": {"r²SCAN at the core": "4 B at 1.64–1.72 Å, 1.0 μB, and metastable, as freeing carriers to a band gains 0.95 eV", "r²SCAN in the perfect crystal": "3 B at 1.55 Å, 1.0 μB"}, "−2": {"r²SCAN at the core": "3 B at 1.52–1.57 Å, 0.0 μB", "r²SCAN in the perfect crystal": "leaves electrons in a band"}, "−3": {"r²SCAN at the core": "3 B at 1.52–1.57 Å, 1.0 μB, but not stable while the clean core is neutral, so the core itself may hold these carriers", "r²SCAN in the perfect crystal": "not calculated"}}, "charge_levels": {"about": "Transitions between the charges that count, in eV above the perfect crystal's valence edge, so with no shallow, hydrogen-like ones. HSE06 has only the charges that r²SCAN makes stable, or nearly so, in or near its gap, at the core or in the crystal. The core's are given only within the window in which the clean core stays neutral, as judged by the clean array's bands and by opening a bond to trap two carriers. Here it's narrowed by a deeper trap, which separate runs found by relaxing a guest's charged form without the guest.", "r²SCAN": {"crystal's_gap": 1.4, "in_the_perfect_crystal": {"0/−1": 1.34}, "window": [0.11, 0.23], "at_the_core": "none found", "binding_eV_with_the_Fermi_level_at_the_window's_ends": [1.79, 2.03]}, "HSE06": {"crystal's_gap": 1.84, "in_the_perfect_crystal": {"0/−1": 1.78}, "window": [0.13, 0.6], "at_the_core": "none found", "binding_eV_with_the_Fermi_level_at_the_window's_ends": [1.2, 2.13]}}, "by_place": {"about": "r²SCAN's binding at each unlike place that it relaxed, with the charge 0 there and in the perfect crystal. It leaves out 5 where the defect didn't hold that charge or the other dislocation changed, which may be lower.", "columns": ["x from the core's middle (Å)", "y", "the clean site's volume (% over the crystal's)", "nearest atoms", "binding (eV)"], "rows": [[-1.7, -3.6, -6.0, "4 B at 1.64–1.72 Å", 1.15], [-7.7, 7.6, 0.3, "4 B at 1.72 Å", -0.05, "between the dislocations"]]}, "structures_in_r²SCAN": {"about": "Of the main states. Atoms are given in Å from the guest, with z along the line, and at the core y normal to {111}. The crystal's nearest neighbours are 2.07 Å apart. A Löwdin charge depends on its basis, and suits only a comparison of the two places.", "clean_core": {"period_ang": 6.77, "in_6.77_ang_of_line": {"rings_of_3_4_5_or_7_atoms": {"5": 4, "7": 8}, "atoms_without_their_four_usual_neighbours": {"As bonded to 1 As and 3 B": 4}}, "shortest_and_longest_bonds_ang": {"B–As": [2.02, 2.24], "As–As": [2.54, 2.55]}, "least_and_greatest_bond_angle_deg": [94, 134]}, "at_the_core": {"ang_from_the_core's_middle": 1.0, "side": "the extra half-plane's (compressed)", "clean_site's_Voronoi_volume_percent_over_the_crystal's": 9.6, "clean_site's_neighbours": {"As": 1, "B": 3}, "electron's_potential_energy_at_the_clean_site_over_the_far_atoms'_eV": -0.85, "nearest_atoms": "3 B at 1.52–1.57 Å", "ang_off_its_site": 0.51, "host_atoms_that_moved_over_0.3_bonds": 2, "Lowdin_charge_e": -0.41, "moment_added_to_the_cell_muB": 0.0, "charge_correction_eV": 0.34, "atoms": ["N 0.00 0.00 0.00", "B 0.49 0.72 -1.25", "B -0.51 0.71 1.24", "B -0.01 -1.57 -0.02", "As -2.55 0.23 1.58", "As 2.52 0.21 -1.64", "As -0.35 0.07 -3.08", "As -1.88 -2.50 -0.05", "As 0.29 0.07 3.13", "As 0.90 -2.54 -1.67", "As 2.60 0.11 1.81", "As 0.93 -2.57 1.62", "As -2.65 0.10 -1.90", "As -0.09 2.86 1.57", "As 0.07 2.89 -1.62", "B 3.41 0.94 0.05", "B -3.41 0.95 -0.12", "B -2.80 -1.83 1.63"]}, "in_the_perfect_crystal": {"nearest_atoms": "4 B at 1.72 Å", "ang_off_its_site": 0.0, "host_atoms_that_moved_over_0.3_bonds": 0, "Lowdin_charge_e": -0.29, "moment_added_to_the_cell_muB": 0.0, "relaxation_volume_from_the_cell's_pressure_ang3": -18.4, "atoms": ["N 0.00 0.00 0.00", "B 0.00 -1.72 0.00", "B 1.62 0.57 0.00", "B -0.81 0.57 1.41", "B -0.81 0.57 -1.41", "As 0.96 -2.68 1.66", "As 0.96 -2.68 -1.66", "As 2.85 -0.01 -1.66", "As 2.85 -0.01 1.66", "As -1.92 -2.68 0.00", "As 1.89 2.70 0.00", "As -0.94 2.70 -1.64", "As -0.94 2.70 1.64", "As -2.86 -0.01 -1.64", "As -2.86 -0.01 1.64", "As 0.01 -0.01 -3.31", "As 0.01 -0.01 3.31"]}}, "run_times": ["r²SCAN relaxation of the host alone in the dipole's cell, with a search for lower electronic states, in our DFT code (576 atoms): 20 s on one H100.", "a search of a defect's sites and shapes, with the learned potential PET-MAD, 2 runs (576 atoms): 301 to 332 s each on 16 vCPUs (AMD EPYC).", "r²SCAN relaxation of the defect in the dipole's cell, with a search for lower electronic states, in our DFT code, 24 runs (576 atoms): 21 to 41 s each on one H100.", "relaxations with a learned potential, and not DFT, 9 runs (576 atoms): 3 to 12 s each on one shared H100.", "r²SCAN relaxation of the host after the guest has left, in the dipole's cell, with a search for lower electronic states, in our DFT code, 2 runs (576 atoms): 31 to 34 s each on one H100.", "HSE06 single point of the defect in the dipole's cell, with a search for lower electronic states, in our DFT code, 3 runs (576 atoms): 34 to 50 s each on one H100.", "HSE06 single point of the host alone in the dipole's cell, with a search for lower electronic states, in our DFT code (576 atoms): 34 s on one H100.", "r²SCAN relaxation of carriers that the clean core traps, in the dipole's cell, with a search for lower electronic states, in our DFT code, 2 runs (576 atoms): 22 s each on one H100.", "HSE06 single point of carriers that the clean core traps, in the dipole's cell, with a search for lower electronic states, in our DFT code (576 atoms): 34 s on one H100.", "dielectric-dependent r²SCAN hybrid single point of the defect in the dipole's cell, with a search for lower electronic states, in our DFT code (576 atoms): 46 s on one H100.", "dielectric-dependent r²SCAN hybrid single point of the host alone in the dipole's cell, with a search for lower electronic states, in our DFT code (576 atoms): 42 s on one H100.", "r²SCAN relaxation of the host alone in the perfect supercell, with a search for lower electronic states, in our DFT code (576 atoms): 20 s on one H100.", "r²SCAN relaxation of the defect in the perfect supercell, with a search for lower electronic states, in our DFT code, 7 runs (576 atoms): 25 to 90 s each on one H100.", "HSE06 single point of the defect in the perfect supercell, with a search for lower electronic states, in our DFT code, 2 runs (576 atoms): 37 to 39 s each on one H100.", "HSE06 single point of the host alone in the perfect supercell, with a search for lower electronic states, in our DFT code (576 atoms): 38 s on one H100.", "dielectric-dependent r²SCAN hybrid single point of the defect in the perfect supercell, with a search for lower electronic states, in our DFT code (576 atoms): 46 s on one H100.", "dielectric-dependent r²SCAN hybrid single point of the host alone in the perfect supercell, with a search for lower electronic states, in our DFT code (576 atoms): 47 s on one H100."]}